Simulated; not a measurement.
{"material": "amorphous SiO₂/largely crystalline HfO₂ with an oxide layer of 75% U and 25% Al", "family": "dipole layers between amorphous silica and largely crystalline hafnia", "design": {"dopant": "U", "codopant": "Al", "share": 25}, "added_cations_1e14_per_cm2": {"Al": 1.81, "U": 5.44}, "method": "Learned potentials made this structure. NEP89 quenched the two films, and PET-MAD relaxed them, and then, with every mass set to 25 u, melted the middle of the stack at 5000 K, held it at 3200 K for 4.5 ps, cooled it to 1400 K in 9 ps and then to 100 K, and relaxed it. r²SCAN at 500 eV (PAW, Γ point, dipole correction) then relaxed it for up to 12 steps, towards 0.12 eV/Å. Atoms tagged 0 stayed where the potentials put them, and those tagged 2 moved as one body. The undoped stacks' and crystalline oxides' values were calculated beforehand in the DFT code, with the same PAW files. A threshold shift is the vacuum step of a blank, which is the same stack with a layer of HfO₂, less this stack's.", "check_against_measurements": "This method missed its check: for six elements, differences between mean shifts were 0.32 V off, where 0.25 was allowed and predicting no change gives 0.44. That supports a large change's direction, and not its size. The other quantities are unchecked. Measured with Al alone, in other stacks: +40 mV for each 10¹⁴/cm² (Suarez-Segovia et al., IEEE Electron Device Letters), and +0.12 V for 0.56 nm of its oxide (Zheng et al., IEEE Transactions on Electron Devices, 2022). No measured shift was compared for U.", "limits": "There is no silicon channel, gate metal or fixed charge, and the layer was put at the interface by hand. The potentials have no explicit long-range electrostatics. PET-MAD's energies favour large dipoles more than r²SCAN's do, so it probably exaggerates differences between layers. The slab's free faces can set its gap. The melt's height is fixed by an assumed volume for each oxide, which the added thickness mostly repeats.", "note": "This is one small glass. Its step scatters from glass to glass by 0.6 to 1.2 V, depending on the layer, so only the mean of many is a prediction. A state's shares are as the DFT code divides it among the atoms, and another division would give other shares.", "zero_of_the_shifts": "The blank only adds HfO₂ to HfO₂, which should shift nothing, yet its vacuum step lies 0.26 ± 0.05 V from that of the stack with no layer, for an unknown cause. So the zero of these shifts is unsure by about that much, and those from the blank were mostly more negative than the measured ones. This layer's mean shift is negative from the blank and positive from the stack with no layer, so the calculation doesn't show which way it moves a threshold.", "threshold_shift_of_all_cells_V": {"mean": -0.113, "standard_error": 0.063, "cells": 118, "mean_from_the_stack_with_no_layer": 0.161}, "left_out_of_the_mean_because": "the gap was under 0.2 eV", "r2SCAN": {"vacuum_step_hafnia_less_silica_eV": -1.855, "slab_gap_eV": 0.035, "highest_filled_state_shares": {"O": 0.93, "Si": 0.04, "Hf": 0.0, "U": 0.02, "Al": 0.0}, "lowest_empty_state_shares": {"O": 0.11, "Si": 0.0, "Hf": 0.0, "U": 0.88, "Al": 0.0}, "threshold_shift_V": 0.033, "largest_force_left_eV_per_angstrom": 0.537, "dopants": {"Al": {"effective_coordination_number": 4.34, "oxygen_bond_angstrom": 1.801, "share_of_its_oxygens_on_Si": 0.22, "share_of_its_oxygens_on_Hf": 0.67}, "U": {"effective_coordination_number": 4.22, "oxygen_bond_angstrom": 1.973, "share_of_its_oxygens_on_Si": 0.4, "share_of_its_oxygens_on_Hf": 0.24}}, "Si_O_Si_bridges": 39, "oxygens_on_one_Si": 18, "O_O_bonds": 0}, "structure_from_the_learned_potentials": {"cell_angstrom": [10.5, 10.5, 30.0], "elements": "O O Si O O O O O O Si Si Si Si O O Si O Si O O O Si Si O O Si O O Si O O O O Si O Si Si O O Si O O O O O O O O Si O O O Si O O O O Si Si Si Si O Si Si O O O O O Si O O Hf O O Hf O Hf Hf O O O Hf Hf O O Hf O Hf O Hf O O O Hf O Hf O O O O O Hf O O O O O O O O O O O O O O O O Hf O O Hf Hf O O O Hf O O Hf Hf O O O Hf O O Hf Hf O Hf Hf Hf O O O O O O O O U O O O Al O O Al O O U U O U O U U O O O O", "tags": "11001001010010001110111011101010100111100110100101100101011000010011101021212121212121112222221211111221222211121111211111121122221122221221212211111111111111111111111111111", "positions_angstrom": [[6.76, 5.657, 12.016], [4.334, 8.663, 9.919], [0.344, 5.976, 6.249], [9.718, 9.804, 5.438], [2.825, 3.479, 9.485], [4.152, 6.838, 7.936], [7.251, 0.693, 5.322], [0.849, 5.104, 9.745], [0.529, 8.757, 7.556], [8.46, 9.986, 10.593], [0.458, 9.596, 8.929], [3.5, 6.407, 6.509], [3.951, 5.5, 15.648], [6.832, 5.11, 6.799], [0.654, 3.058, 7.981], [5.507, 4.121, 6.668], [7.089, 10.285, 9.783], [8.235, 8.561, 13.252], [7.696, 5.364, 9.278], [6.113, 8.684, 7.942], [4.968, 7.662, 12.408], [4.46, 3.316, 9.593], [7.045, 4.708, 10.67], [4.323, 5.068, 6.052], [2.55, 8.164, 11.857], [3.03, 9.189, 10.707], [3.518, 6.471, 16.879], [5.189, 3.599, 8.176], [1.169, 3.544, 9.433], [5.562, 2.706, 5.796], [8.145, 3.537, 11.119], [8.28, 10.356, 7.525], [8.908, 0.933, 11.187], [6.818, 10.139, 8.209], [4.544, 0.043, 5.406], [4.02, 1.471, 11.825], [5.41, 9.754, 17.653], [1.961, 7.184, 14.031], [8.065, 8.868, 11.693], [5.759, 1.071, 5.959], [3.595, 9.379, 7.556], [2.44, 9.924, 14.542], [4.927, 4.37, 16.128], [9.48, 6.137, 7.179], [2.896, 5.432, 11.681], [8.721, 3.647, 7.529], [3.735, 7.748, 5.547], [9.616, 9.242, 9.772], [0.486, 8.895, 5.922], [0.267, 2.796, 10.667], [8.484, 1.271, 15.427], [1.92, 6.02, 6.727], [4.563, 8.34, 8.36], [9.369, 5.963, 15.024], [1.916, 9.595, 5.478], [3.378, 10.474, 11.627], [0.292, 7.362, 5.353], [8.878, 2.62, 14.564], [9.347, 2.47, 11.411], [8.717, 0.44, 6.054], [3.476, 9.358, 5.928], [0.119, 4.393, 5.77], [10.071, 3.192, 6.765], [5.989, 6.63, 13.086], [9.642, 1.796, 6.052], [0.574, 0.648, 8.552], [1.741, 9.07, 9.781], [4.56, 1.868, 10.345], [2.909, 2.477, 12.451], [8.234, 5.179, 7.666], [7.357, 3.161, 14.325], [5.866, 0.78, 7.555], [6.9, 5.868, 23.151], [9.064, 0.404, 18.934], [5.151, 6.981, 22.86], [9.348, 4.396, 17.237], [6.899, 4.495, 24.623], [5.245, 4.367, 20.586], [1.653, 3.204, 24.251], [6.873, 8.256, 20.88], [3.402, 4.495, 24.622], [10.421, 0.382, 20.991], [8.652, 8.454, 24.247], [3.246, 1.446, 19.289], [1.654, 9.709, 22.664], [5.526, 1.939, 15.769], [6.981, 6.925, 19.414], [9.645, 2.438, 13.1], [3.4, 5.868, 23.149], [3.401, 9.745, 24.623], [10.401, 0.621, 23.147], [10.401, 4.497, 24.624], [3.402, 2.054, 24.678], [6.902, 7.304, 24.676], [1.795, 9.245, 20.512], [1.653, 4.459, 22.667], [10.354, 6.839, 19.378], [3.341, 5.568, 20.984], [5.503, 4.204, 10.501], [6.696, 10.239, 16.765], [5.036, 9.478, 14.28], [8.65, 4.459, 22.668], [8.652, 3.204, 24.251], [9.062, 8.635, 16.446], [10.401, 2.056, 24.675], [3.4, 7.304, 24.674], [5.151, 1.732, 22.861], [10.401, 7.307, 24.675], [6.819, 3.198, 20.325], [7.577, 9.987, 13.823], [10.449, 8.36, 20.812], [8.65, 9.709, 22.663], [5.04, 0.293, 18.884], [1.979, 10.337, 18.82], [5.236, 5.771, 19.103], [3.656, 8.251, 20.325], [8.651, 6.983, 22.86], [10.394, 6.167, 17.369], [6.968, 5.649, 21.058], [8.567, 4.113, 20.532], [3.418, 0.284, 21.012], [0.258, 0.556, 16.674], [8.841, 10.446, 16.99], [6.901, 0.618, 23.151], [7.52, 4.204, 16.838], [3.66, 3.142, 20.269], [10.4, 9.747, 24.617], [1.652, 8.454, 24.247], [5.151, 9.706, 22.666], [1.653, 1.736, 22.86], [8.708, 9.59, 20.557], [1.603, 4.045, 20.59], [5.152, 4.457, 22.665], [6.902, 2.054, 24.677], [6.902, 9.745, 24.622], [5.152, 8.452, 24.25], [8.55, 5.534, 19.021], [8.651, 1.735, 22.86], [3.401, 0.618, 23.151], [3.243, 6.542, 18.99], [1.651, 6.984, 22.859], [5.308, 9.545, 20.591], [10.4, 5.869, 23.151], [5.152, 3.203, 24.249], [5.286, 1.332, 12.862], [10.423, 5.57, 20.961], [6.959, 0.256, 21.031], [10.215, 3.037, 21.042], [9.727, 8.442, 13.795], [9.428, 3.08, 18.706], [10.231, 7.0, 11.444], [2.642, 4.791, 14.958], [1.358, 6.255, 11.47], [3.15, 1.565, 17.276], [5.794, 8.448, 18.54], [4.87, 6.269, 14.386], [6.355, 3.576, 15.773], [9.993, 3.4, 15.463], [1.422, 2.291, 19.459], [10.235, 1.735, 19.747], [1.702, 5.211, 19.009], [2.011, 1.936, 14.979], [2.154, 10.487, 16.589], [6.29, 0.695, 14.59], [1.239, 8.524, 16.335], [1.531, 3.32, 13.915], [4.077, 9.55, 16.757], [3.501, 8.35, 13.818], [10.464, 7.331, 15.51], [8.675, 8.087, 19.084], [1.61, 7.778, 19.024], [0.654, 4.683, 13.019], [7.237, 7.405, 13.79]]}, "structure_after_r2SCAN": {"cell_angstrom": [10.5, 10.5, 30.0], "elements": "O O Si O O O O O O Si Si Si Si O O Si O Si O O O Si Si O O Si O O Si O O O O Si O Si Si O O Si O O O O O O O O Si O O O Si O O O O Si Si Si Si O Si Si O O O O O Si O O Hf O O Hf O Hf Hf O O O Hf Hf O O Hf O Hf O Hf O O O Hf O Hf O O O O O Hf O O O O O O O O O O O O O O O O Hf O O Hf Hf O O O Hf O O Hf Hf O O O Hf O O Hf Hf O Hf Hf Hf O O O O O O O O U O O O Al O O Al O O U U O U O U U O O O O", "tags": "11001001010010001110111011101010100111100110100101100101011000010011101021212121212121112222221211111221222211121111211111121122221122221221212211111111111111111111111111111", "positions_angstrom": [[7.072, 5.506, 12.014], [4.308, 8.68, 9.92], [0.344, 5.976, 6.249], [9.718, 9.804, 5.438], [2.881, 3.441, 9.537], [4.152, 6.838, 7.936], [7.251, 0.693, 5.322], [0.849, 5.075, 9.644], [0.529, 8.757, 7.556], [8.494, 9.963, 10.58], [0.458, 9.596, 8.929], [3.5, 6.407, 6.509], [4.399, 5.295, 15.679], [6.832, 5.11, 6.799], [0.654, 3.058, 7.981], [5.507, 4.121, 6.668], [7.12, 10.281, 9.788], [8.525, 8.419, 13.184], [7.754, 5.373, 9.263], [6.113, 8.684, 7.942], [5.161, 7.374, 12.449], [4.528, 3.364, 9.601], [7.159, 4.635, 10.613], [4.323, 5.068, 6.052], [2.728, 8.349, 12.049], [3.03, 9.25, 10.732], [3.994, 6.434, 16.758], [5.189, 3.599, 8.176], [1.236, 3.515, 9.397], [5.562, 2.706, 5.796], [8.227, 3.405, 10.95], [8.28, 10.356, 7.525], [9.009, 0.869, 11.233], [6.818, 10.139, 8.209], [4.544, 0.043, 5.406], [4.265, 1.453, 11.664], [5.888, 9.69, 17.443], [2.348, 7.021, 14.159], [8.132, 8.843, 11.697], [5.759, 1.071, 5.959], [3.595, 9.379, 7.556], [2.925, 9.857, 14.406], [5.375, 4.254, 16.358], [9.48, 6.137, 7.179], [3.117, 5.993, 10.809], [8.721, 3.647, 7.529], [3.735, 7.748, 5.547], [9.615, 9.201, 9.74], [0.486, 8.895, 5.922], [0.401, 2.741, 10.619], [8.836, 1.364, 15.264], [1.92, 6.02, 6.727], [4.563, 8.34, 8.36], [9.6, 5.957, 15.135], [1.916, 9.595, 5.478], [3.264, 10.712, 11.343], [0.292, 7.362, 5.353], [9.185, 2.741, 14.435], [9.473, 2.424, 11.321], [8.717, 0.44, 6.054], [3.476, 9.358, 5.928], [0.119, 4.393, 5.77], [10.071, 3.192, 6.765], [6.312, 6.427, 13.093], [9.642, 1.796, 6.052], [0.574, 0.648, 8.552], [1.672, 8.926, 9.893], [4.82, 1.894, 10.22], [3.379, 2.611, 12.388], [8.234, 5.179, 7.666], [7.673, 3.294, 14.204], [5.866, 0.78, 7.555], [7.527, 5.778, 22.965], [9.578, 0.395, 18.777], [5.778, 6.891, 22.674], [9.798, 4.38, 17.08], [7.526, 4.405, 24.437], [5.871, 4.315, 20.396], [2.28, 3.114, 24.065], [7.454, 8.2, 20.687], [4.029, 4.405, 24.436], [11.069, 0.293, 20.769], [9.278, 8.364, 24.061], [3.834, 1.407, 19.106], [2.281, 9.62, 22.479], [5.789, 1.902, 15.385], [7.57, 6.888, 19.228], [9.887, 2.56, 12.956], [4.027, 5.778, 22.963], [4.028, 9.655, 24.437], [11.028, 0.531, 22.961], [11.028, 4.408, 24.438], [4.028, 1.964, 24.492], [7.528, 7.214, 24.49], [2.367, 9.214, 20.344], [2.28, 4.369, 22.482], [10.98, 6.787, 19.228], [3.95, 5.502, 20.802], [5.564, 4.279, 10.501], [7.107, 10.29, 16.538], [5.475, 9.356, 14.124], [9.276, 4.369, 22.482], [9.278, 3.114, 24.065], [9.485, 8.715, 16.288], [11.028, 1.966, 24.489], [4.027, 7.214, 24.488], [5.778, 1.643, 22.675], [11.028, 7.217, 24.489], [7.435, 3.146, 20.11], [8.094, 9.837, 13.94], [11.048, 8.278, 20.664], [9.276, 9.619, 22.477], [5.567, 0.237, 18.676], [2.522, 10.313, 18.634], [5.836, 5.754, 18.948], [4.264, 8.221, 20.151], [9.278, 6.894, 22.674], [10.988, 6.169, 17.182], [7.6, 5.589, 20.868], [9.177, 4.053, 20.354], [4.015, 0.249, 20.816], [0.669, 0.598, 16.554], [9.266, 10.553, 16.819], [7.528, 0.528, 22.965], [8.008, 3.834, 16.78], [4.286, 3.098, 20.046], [11.027, 9.657, 24.431], [2.279, 8.364, 24.061], [5.778, 9.616, 22.48], [2.28, 1.646, 22.674], [9.306, 9.521, 20.371], [2.192, 3.987, 20.406], [5.779, 4.367, 22.48], [7.529, 1.964, 24.491], [7.529, 9.655, 24.436], [5.779, 8.362, 24.064], [9.119, 5.484, 18.8], [9.278, 1.645, 22.674], [4.028, 0.529, 22.966], [3.834, 6.515, 18.875], [2.278, 6.894, 22.673], [5.91, 9.511, 20.402], [11.027, 5.78, 22.966], [5.779, 3.113, 24.063], [5.537, 1.061, 12.625], [11.009, 5.482, 20.783], [7.565, 0.191, 20.836], [10.8, 2.943, 20.865], [10.059, 8.232, 13.647], [10.09, 3.058, 18.503], [10.244, 6.854, 11.412], [3.119, 4.536, 14.996], [1.44, 6.482, 11.095], [3.634, 1.499, 17.052], [6.398, 8.417, 18.316], [5.344, 5.95, 14.4], [6.724, 3.466, 15.719], [10.403, 3.461, 15.258], [2.025, 2.247, 19.289], [10.833, 1.676, 19.552], [2.262, 5.198, 18.861], [2.211, 1.825, 14.751], [2.572, 10.473, 16.442], [6.665, 0.599, 14.338], [1.65, 8.602, 16.272], [1.908, 3.303, 13.756], [4.518, 9.436, 16.611], [3.874, 8.171, 13.903], [10.805, 7.334, 15.436], [9.291, 8.025, 18.921], [2.204, 7.747, 18.887], [1.391, 4.769, 12.761], [7.525, 7.288, 13.75]]}, "run_times": ["melt and quench of 2 cells with the learned potential PET-MAD, 64 runs (173 atoms): 2,999 to 6,741 s each on 4 vCPUs (AMD EPYC, Intel Xeon).", "r²SCAN relaxation, 126 runs (173 atoms): 633 to 6,068 s each on 16 vCPUs (AMD EPYC, Intel Xeon).", "HSE06 single point, 4 runs (173 atoms): 687 to 966 s each on 16 vCPUs (AMD EPYC, Intel Xeon)."]}